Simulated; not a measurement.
{"material": "amorphous SiO₂/largely crystalline HfO₂ with an oxide layer of 50% Al and 50% Tc", "family": "dipole layers between amorphous silica and largely crystalline hafnia", "design": {"dopant": "Tc", "codopant": "Al", "share": 50}, "added_cations_1e14_per_cm2": {"Al": 3.63, "Tc": 3.63}, "method": "Learned potentials made this structure. NEP89 quenched the two films, and PET-MAD relaxed them, and then, with every mass set to 25 u, melted the middle of the stack at 5000 K, held it at 3200 K for 4.5 ps, cooled it to 1400 K in 9 ps and then to 100 K, and relaxed it. r²SCAN at 500 eV (PAW, Γ point, dipole correction) then relaxed it for up to 12 steps, towards 0.12 eV/Å. Atoms tagged 0 stayed where the potentials put them, and those tagged 2 moved as one body. The undoped stacks' and crystalline oxides' values were calculated beforehand in the DFT code, with the same PAW files. A threshold shift is the vacuum step of a blank, which is the same stack with a layer of HfO₂, less this stack's. In trials with Tc alone, no chain of bonds joined the silica to the hafnia in 8 of 11 cells. The shift of such a cell is that of two separate faces with the oxide between them, and not of a bonded gate stack.", "check_against_measurements": "This method missed its check: for six elements, differences between mean shifts were 0.32 V off, where 0.25 was allowed and predicting no change gives 0.44. That supports a large change's direction, and not its size. The other quantities are unchecked. Measured with Al alone, in other stacks: +40 mV for each 10¹⁴/cm² (Suarez-Segovia et al., IEEE Electron Device Letters), and +0.12 V for 0.56 nm of its oxide (Zheng et al., IEEE Transactions on Electron Devices, 2022). No measured shift was compared for Tc.", "limits": "There is no silicon channel, gate metal or fixed charge, and the layer was put at the interface by hand. The potentials have no explicit long-range electrostatics. PET-MAD's energies favour large dipoles more than r²SCAN's do, so it probably exaggerates differences between layers. The slab's free faces can set its gap. The melt's height is fixed by an assumed volume for each oxide, which the added thickness mostly repeats.", "note": "This is one small glass. Its step scatters from glass to glass by 0.6 to 1.2 V, depending on the layer, so only the mean of many is a prediction. A state's shares are as the DFT code divides it among the atoms, and another division would give other shares.", "zero_of_the_shifts": "The blank only adds HfO₂ to HfO₂, which should shift nothing, yet its vacuum step lies 0.26 ± 0.05 V from that of the stack with no layer, for an unknown cause. So the zero of these shifts is unsure by about that much, and those from the blank were mostly more negative than the measured ones.", "left_out_of_the_mean_because": "the gap was under 0.2 eV", "r2SCAN": {"vacuum_step_hafnia_less_silica_eV": -3.133, "slab_gap_eV": 0.008, "highest_filled_state_shares": {"Si": 0.04, "O": 0.96, "Hf": 0.0, "Tc": 0.0, "Al": 0.0}, "lowest_empty_state_shares": {"Si": 0.0, "O": 0.42, "Hf": 0.04, "Tc": 0.54, "Al": 0.0}, "threshold_shift_V": 1.885, "largest_force_left_eV_per_angstrom": 0.173, "dopants": {"Al": {"effective_coordination_number": 4.38, "oxygen_bond_angstrom": 1.779, "share_of_its_oxygens_on_Si": 0.5, "share_of_its_oxygens_on_Hf": 0.44}, "Tc": {"effective_coordination_number": 4.3, "oxygen_bond_angstrom": 1.757, "share_of_its_oxygens_on_Si": 0.05, "share_of_its_oxygens_on_Hf": 0.58}}, "Si_O_Si_bridges": 41, "oxygens_on_one_Si": 13, "O_O_bonds": 0}, "structure_from_the_learned_potentials": {"cell_angstrom": [10.5, 10.5, 30.0], "elements": "Si O O O O O O Si O Si O O Si O Si Si O O O O O O O Si O Si Si Si O Si O O Si O Si O O O Si Si O O O O O O Si Si O O O O O O Si Si O O O O O Si Si O O O O Si O Si O Si Hf O O Hf O O Hf Hf Hf O O Hf O O Hf O O O O O O Hf Hf O O Hf O O O O O O O O Hf O O Hf O O Hf Hf O O Hf O O O O O O Hf O Hf O O O Hf O O O Hf Hf Hf Hf O O O O O Hf Hf O O Tc O O O O O Al O O O O Al O Al O O O O O O O Tc Tc O Al Tc", "tags": "1110101010101110100110010101011000111110100101100001110011010011010000012111122211122211212122121112111211122212212212112221211112122121212122221111111111111111111111111111", "positions_angstrom": [[8.306, 3.248, 11.303], [2.944, 10.264, 10.908], [0.392, 5.935, 13.161], [4.388, 4.452, 5.943], [3.296, 6.287, 12.547], [7.135, 4.186, 5.876], [1.836, 1.991, 11.59], [8.097, 5.47, 6.251], [7.101, 2.397, 11.94], [2.338, 1.19, 5.687], [6.323, 1.228, 9.703], [5.652, 2.505, 7.32], [4.335, 6.818, 8.922], [7.456, 6.533, 9.791], [10.207, 5.318, 11.88], [0.326, 8.301, 8.312], [8.238, 8.343, 11.515], [5.387, 7.601, 7.921], [7.51, 8.94, 6.854], [6.397, 10.359, 12.063], [4.524, 4.736, 16.357], [2.685, 3.723, 7.655], [7.8, 0.941, 7.445], [0.632, 2.746, 10.785], [9.202, 10.196, 5.299], [6.108, 1.245, 11.346], [0.176, 9.542, 5.63], [1.576, 3.188, 17.294], [9.549, 5.746, 5.55], [3.189, 1.342, 10.958], [9.895, 6.422, 10.757], [5.148, 8.707, 5.659], [6.307, 1.23, 8.092], [0.181, 9.492, 7.244], [2.316, 8.806, 10.728], [4.887, 5.943, 10.234], [9.398, 8.274, 9.096], [3.107, 6.355, 8.097], [7.377, 5.135, 8.989], [5.132, 10.328, 5.915], [8.816, 4.493, 12.223], [1.743, 5.409, 5.715], [5.978, 4.854, 8.157], [0.734, 4.3, 11.149], [0.517, 6.892, 7.522], [3.406, 1.898, 9.441], [4.433, 3.3, 17.044], [0.481, 6.482, 5.948], [0.49, 7.967, 5.162], [2.345, 2.781, 5.23], [3.814, 0.568, 5.37], [3.691, 7.901, 10.341], [1.454, 8.706, 9.38], [9.606, 2.27, 11.099], [2.765, 4.144, 6.085], [6.256, 7.944, 6.59], [7.76, 3.861, 9.897], [5.56, 7.596, 12.273], [8.501, 5.274, 7.827], [4.574, 1.684, 11.7], [6.557, 0.323, 5.252], [7.849, 10.387, 6.183], [4.391, 6.835, 11.533], [1.648, 8.31, 12.077], [1.267, 0.123, 5.058], [0.884, 2.512, 9.209], [5.297, 0.058, 7.541], [2.272, 2.344, 8.4], [1.971, 1.234, 7.271], [5.749, 4.013, 6.766], [7.004, 6.656, 5.971], [8.729, 7.438, 10.306], [10.032, 2.195, 24.507], [4.703, 0.166, 20.666], [7.188, 8.396, 14.24], [0.694, 5.756, 20.72], [7.19, 0.434, 21.343], [3.635, 3.944, 24.934], [2.192, 7.442, 23.412], [4.783, 5.692, 24.5], [6.24, 0.647, 17.426], [6.846, 1.857, 19.199], [7.271, 7.442, 21.218], [10.031, 5.694, 24.516], [6.032, 5.693, 22.915], [6.074, 0.442, 24.881], [0.64, 2.243, 20.685], [4.513, 3.524, 18.651], [8.883, 7.445, 24.942], [2.966, 2.618, 16.727], [8.886, 0.451, 24.942], [2.019, 0.343, 21.334], [8.884, 3.943, 24.937], [4.781, 9.189, 24.506], [0.695, 9.214, 20.835], [0.782, 9.187, 22.93], [5.621, 7.175, 15.981], [8.296, 3.75, 19.439], [9.522, 2.128, 19.398], [0.826, 3.946, 24.88], [8.392, 3.898, 17.379], [0.434, 9.687, 16.807], [1.848, 3.897, 21.324], [3.31, 9.191, 23.118], [1.947, 7.481, 21.236], [10.019, 0.47, 21.206], [3.29, 7.334, 19.524], [8.562, 2.195, 23.118], [0.826, 0.444, 24.88], [7.448, 7.444, 23.408], [9.922, 7.418, 21.061], [3.634, 7.442, 24.933], [10.033, 9.193, 24.517], [5.965, 5.799, 20.64], [8.561, 9.196, 23.131], [3.306, 5.692, 23.117], [8.564, 0.386, 19.817], [0.789, 2.193, 22.925], [4.633, 4.233, 20.993], [7.252, 9.278, 19.305], [0.78, 5.697, 22.928], [3.313, 2.191, 23.124], [6.075, 3.949, 24.88], [5.525, 2.306, 20.811], [3.635, 0.44, 24.936], [6.019, 9.154, 20.895], [2.969, 7.044, 17.464], [7.082, 3.81, 21.092], [9.87, 4.215, 20.611], [7.449, 0.445, 23.414], [4.729, 7.57, 20.933], [8.56, 5.695, 23.127], [6.074, 7.439, 24.876], [8.752, 7.519, 19.446], [7.446, 3.945, 23.408], [1.117, 6.551, 16.662], [4.781, 2.192, 24.513], [1.452, 0.977, 19.088], [6.035, 2.199, 22.93], [5.045, 6.356, 18.819], [0.825, 7.444, 24.89], [6.035, 9.188, 22.923], [2.197, 3.942, 23.408], [2.198, 0.441, 23.409], [0.432, 2.076, 16.776], [1.252, 4.606, 16.63], [3.091, 0.461, 19.548], [6.952, 10.367, 15.699], [4.125, 0.546, 18.175], [7.648, 5.719, 19.355], [1.694, 7.231, 14.995], [9.597, 6.119, 15.955], [6.83, 8.738, 12.386], [9.483, 3.502, 14.839], [1.564, 3.325, 18.909], [3.471, 2.144, 20.3], [5.547, 2.225, 16.549], [3.153, 3.918, 19.903], [9.808, 9.31, 19.319], [4.554, 6.281, 17.089], [7.24, 4.991, 15.029], [8.08, 8.074, 16.952], [10.466, 6.585, 18.704], [8.535, 0.579, 17.522], [2.454, 5.574, 19.646], [5.511, 9.256, 17.187], [9.558, 0.482, 14.916], [8.688, 4.637, 15.771], [10.013, 0.557, 16.506], [2.382, 9.16, 19.407], [1.796, 6.97, 13.223], [6.772, 8.539, 15.94]]}, "structure_after_r2SCAN": {"cell_angstrom": [10.5, 10.5, 30.0], "elements": "Si O O O O O O Si O Si O O Si O Si Si O O O O O O O Si O Si Si Si O Si O O Si O Si O O O Si Si O O O O O O Si Si O O O O O O Si Si O O O O O Si Si O O O O Si O Si O Si Hf O O Hf O O Hf Hf Hf O O Hf O O Hf O O O O O O Hf Hf O O Hf O O O O O O O O Hf O O Hf O O Hf Hf O O Hf O O O O O O Hf O Hf O O O Hf O O O Hf Hf Hf Hf O O O O O Hf Hf O O Tc O O O O O Al O O O O Al O Al O O O O O O O Tc Tc O Al Tc", "tags": "1110101010101110100110010101011000111110100101100001110011010011010000012111122211122211212122121112111211122212212212112221211112122121212122221111111111111111111111111111", "positions_angstrom": [[8.345, 3.255, 11.323], [3.119, 10.229, 10.788], [0.439, 6.055, 13.146], [4.388, 4.452, 5.943], [3.371, 6.208, 12.467], [7.135, 4.186, 5.876], [1.848, 1.863, 11.583], [8.097, 5.47, 6.251], [7.128, 2.419, 11.966], [2.338, 1.19, 5.687], [6.328, 1.298, 9.694], [5.652, 2.505, 7.32], [4.43, 6.76, 8.939], [7.469, 6.521, 9.773], [10.278, 5.312, 11.897], [0.326, 8.301, 8.312], [8.326, 8.312, 11.46], [5.387, 7.601, 7.921], [7.51, 8.94, 6.854], [6.404, 10.373, 11.942], [5.302, 5.104, 15.861], [2.685, 3.723, 7.655], [7.8, 0.941, 7.445], [0.672, 2.712, 10.826], [9.202, 10.196, 5.299], [6.125, 1.304, 11.321], [0.176, 9.542, 5.63], [2.506, 3.368, 17.029], [9.549, 5.746, 5.55], [3.239, 1.321, 10.924], [9.942, 6.335, 10.698], [5.148, 8.707, 5.659], [6.307, 1.23, 8.092], [0.181, 9.492, 7.244], [2.437, 8.795, 10.628], [4.961, 5.862, 10.232], [9.417, 8.258, 9.09], [3.238, 6.241, 8.056], [7.39, 5.109, 8.986], [5.132, 10.328, 5.915], [8.89, 4.487, 12.247], [1.743, 5.409, 5.715], [5.978, 4.854, 8.157], [0.839, 4.241, 11.295], [0.517, 6.892, 7.522], [3.424, 1.929, 9.433], [5.238, 3.659, 16.54], [0.481, 6.482, 5.948], [0.49, 7.967, 5.162], [2.345, 2.781, 5.23], [3.814, 0.568, 5.37], [3.789, 7.829, 10.26], [1.525, 8.672, 9.323], [9.634, 2.268, 11.121], [2.765, 4.144, 6.085], [6.256, 7.944, 6.59], [7.79, 3.865, 9.921], [5.63, 7.605, 12.235], [8.501, 5.274, 7.827], [4.588, 1.721, 11.707], [6.557, 0.323, 5.252], [7.849, 10.387, 6.183], [4.487, 6.79, 11.513], [1.802, 8.312, 11.993], [1.267, 0.123, 5.058], [0.908, 2.547, 9.24], [5.297, 0.058, 7.541], [2.272, 2.344, 8.4], [1.971, 1.234, 7.271], [5.749, 4.013, 6.766], [7.004, 6.656, 5.971], [8.779, 7.375, 10.271], [11.127, 2.333, 24.273], [5.77, 0.229, 20.281], [7.57, 8.721, 13.951], [1.781, 5.887, 20.529], [8.244, 0.603, 21.069], [4.729, 4.082, 24.7], [3.286, 7.581, 23.178], [5.877, 5.83, 24.266], [7.205, 1.176, 17.049], [7.827, 2.098, 18.94], [8.349, 7.553, 21.04], [11.125, 5.833, 24.282], [7.127, 5.831, 22.681], [7.169, 0.58, 24.647], [1.707, 2.374, 20.45], [5.258, 3.895, 18.132], [9.977, 7.584, 24.708], [3.814, 2.876, 16.244], [9.98, 0.589, 24.708], [3.097, 0.56, 21.097], [9.978, 4.081, 24.703], [5.876, 9.328, 24.272], [1.827, 9.41, 20.597], [1.876, 9.326, 22.696], [6.616, 7.548, 16.035], [9.374, 3.895, 19.254], [10.559, 2.253, 19.176], [1.92, 4.084, 24.646], [9.261, 3.928, 17.179], [1.398, 9.909, 16.482], [2.964, 3.999, 21.074], [4.404, 9.329, 22.884], [3.044, 7.654, 21.007], [11.068, 0.588, 20.965], [4.352, 7.48, 19.307], [9.656, 2.334, 22.884], [1.92, 0.583, 24.646], [8.542, 7.583, 23.175], [11.019, 7.586, 20.955], [4.728, 7.581, 24.699], [11.127, 9.332, 24.283], [7.023, 5.946, 20.378], [9.655, 9.335, 22.897], [4.401, 5.831, 22.883], [9.657, 0.479, 19.548], [1.883, 2.332, 22.691], [5.774, 4.331, 20.598], [8.445, 9.273, 19.169], [1.875, 5.836, 22.694], [4.407, 2.33, 22.89], [7.17, 4.088, 24.647], [6.648, 2.408, 20.628], [4.729, 0.579, 24.703], [7.107, 9.278, 20.658], [3.911, 7.239, 17.268], [8.194, 3.917, 20.913], [10.969, 4.337, 20.408], [8.543, 0.584, 23.18], [5.827, 7.699, 20.696], [9.654, 5.834, 22.893], [7.168, 7.577, 24.642], [9.829, 7.655, 19.4], [8.54, 4.084, 23.174], [1.993, 6.719, 16.607], [5.875, 2.331, 24.279], [2.471, 1.071, 18.856], [7.129, 2.337, 22.696], [6.066, 6.502, 18.57], [1.919, 7.583, 24.656], [7.13, 9.327, 22.689], [3.291, 4.081, 23.174], [3.292, 0.58, 23.176], [1.327, 2.26, 16.558], [2.062, 4.791, 16.476], [4.179, 0.658, 19.203], [7.798, 10.824, 15.343], [5.057, 0.944, 17.77], [8.721, 5.861, 19.161], [2.156, 7.367, 14.852], [10.378, 6.317, 16.143], [6.895, 8.778, 12.236], [10.395, 3.8, 14.665], [2.583, 3.443, 18.652], [4.635, 2.301, 19.998], [6.445, 2.673, 16.108], [4.204, 4.058, 19.568], [10.946, 9.417, 19.078], [5.494, 6.485, 16.847], [8.097, 5.24, 14.967], [9.126, 8.622, 16.281], [11.542, 6.701, 18.625], [9.504, 0.762, 17.279], [3.515, 5.728, 19.459], [6.66, 9.745, 17.158], [10.456, 0.751, 14.638], [9.558, 4.851, 15.66], [10.943, 0.754, 16.216], [3.525, 9.348, 19.181], [1.931, 6.986, 13.134], [7.602, 8.995, 15.668]]}, "run_times": ["melt and quench of 2 cells with the learned potential PET-MAD, 64 runs (172 atoms): 3,551 to 6,414 s each on 4 vCPUs (AMD EPYC, Intel Xeon).", "r²SCAN relaxation, 128 runs (172 atoms): 168 to 1,793 s each on 16 vCPUs (AMD EPYC, Intel Xeon).", "HSE06 single point, 2 runs (172 atoms): 1,101 to 1,253 s each on 16 vCPUs (AMD EPYC, Intel Xeon)."]}